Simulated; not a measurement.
{"title": "On bare rutile SnO₂(110), TaF₅ converts the oxide: one Sn atom leaves with F ligands, and the rest of the reagent stays", "sort": "conversion", "process": "A model of a step in thermal atomic layer etching. Materials and reagents are varied systematically, so this pair needn't be a known or workable etch.", "surface": "bare rutile SnO₂(110). The reacting atom is one of the top Sn atoms, chosen for its low coordination. It starts with 5 O as neighbours.", "notation": "Each energy is that of its equation's right side less the left, so it's negative where energy is released. What isn't in square brackets is a gas.", "series": [{"series": "On oxides, TaF₅ converts the oxide: a metal atom leaves with F ligands, and the rest of the reagent stays", "what_changes": "the surface", "here": "bare rutile SnO₂(110)"}, {"series": "On the (110) face of a rutile dioxide, TaF₅ converts the oxide: a metal atom leaves with F ligands, and the rest of the reagent stays", "what_changes": "the compound", "here": "SnO₂"}, {"series": "On bare rutile SnO₂(110), a reagent converts the oxide: one Sn atom leaves with F ligands, and the rest of the reagent stays", "what_changes": "the reagent", "here": "TaF₅"}], "method": {"slab": "The slab was cut from the bulk crystal, with 4 trilayers, of which the lowest 2 are held. Its back is bare and relaxed. For this record DFT relaxed all but the 72 held atoms of the slab's 144 (Sn₄₈O₉₆), in a periodic cell of 11.71 by 11.71 Å at 70° (1.29 nm²) that is 32.5 Å high.", "dft": "Plane-wave PAW DFT in our DFT code, with a cutoff of 570 eV (around which the plane waves fade out), the Γ point alone, Gaussian smearing of 0.02 eV and a dipole correction. Each gas is one molecule in a box, at the same cutoff. Structures were converged on r²SCAN+rVV10's own forces, to 0.03 eV/Å unless a doubt says otherwise, by our optimiser, in which a learned potential only chooses the next point. Each energy is then a single point with a search for lower electronic states, magnetic ones included. The values in HSE06-D3(BJ), rev-vdW-DF2, RPBE and ωB97M-V are such single points on r²SCAN+rVV10's structures, and not those methods' own minima or saddles. RPBE has no dispersion term, so can put a state that dispersion binds, as it does a large adsorbed molecule, far too high. VASP 6.6.1 repeated r²SCAN+rVV10's single points, with its own PAW datasets and a cutoff of 600 eV.", "search": "Each changed surface was searched with the potential PET-MAD-S 1.6, learned from r²SCAN without spin, with D3(BJ) added, in 432 relaxations from random starts, short hot dynamics, ligands placed anew and hops of anions. Only forms in which every ligand is whole and bonded to some metal atom or the new centre, and no other metal atom has moved by over 1.6 Å, were counted. Those counts include a deeper search, from new starts and with more moves of anions, for the surface with 1 Ta in place of its Sn atom, and 1 F adsorbed. Molecules' shapes and spins were searched with the learned potential OrbMol-v2. DFT relaxed the lowest one or few of each, and its own lowest is given. A lower form may exist."}, "known_errors": ["This sort of step hasn't been checked against measurements on surfaces.", "A search with twice the effort and another seed led DFT to a form of one of the changed surfaces over 0.1 eV lower in 11 of 46 repeated cases (by up to 1.33 eV). Those repeats were made without any deeper search. On halides, slabs with 1.5 to 2.1 times the atoms changed 12 cases' energies by 0.076 eV on average (2.1% of their mean size), and by at most 0.22. VASP, on the same structures and where it found the same total moments, changed 26 cases' energies by 0.035 eV on average (1.3% of their mean size), and by at most 0.18. A finer k-mesh changed 24 cases' energies by 0.007 eV on average (0.2% of their mean size), and by at most 0.08.", "With two or more ligands on the atom, one search alone can miss a far lower form. ", "Molecules and crystals passed our check of the changes between like cases, against measured or tabulated enthalpies, which include the vibrations that these energies lack. r²SCAN+rVV10's mean errors, with their shares of the enthalpies' mean size, were 0.17 eV (5%) for 19 sublimations of halides, 0.10 eV (9%) for 13 gaseous dimers and adducts, 0.31 eV (33%) for 9 gas reactions that each exchange two to four F for Cl (half of it from InF₃ alone) and 0.33 eV (35%) for 4 reactions that form gaseous acetylacetonates. In the first two groups its values mostly lie above the enthalpies. On r²SCAN+rVV10's structures the four shares were 4, 8, 50 and 52% in HSE06-D3(BJ); 11, 10, 39 and 46% in rev-vdW-DF2; 43, 42, 41 and 53% in RPBE; 4, 5, 35 and 24% in ωB97M-V.", "Energies are electronic ones, extrapolated to no smearing, with no zero-point, thermal or entropy terms and no spin–orbit coupling. They hold for this slab and coverage, and the slab's size wasn't varied for this case.", "These are differences between minima. No barrier was calculated, nor any decomposition of the ligands, and each gas is the one written molecule, though some would condense or form larger ones.", "A conversion counts from the free reagent and the bare surface, so it includes the binding of all that stays. The merely adsorbed reagent may lie far lower, so a negative value doesn't show that the oxide is etched."], "doubts": ["Binding on this face changes with the number of layers. On the bare slab, split water is bound about 0.1 eV (6%) more weakly than with five or six."], "values": [{"quantity": "energy of the conversion", "definition": "[the starting surface] + TaF₅ → [the surface with 1 Ta in place of its Sn atom, and 1 F adsorbed] + SnF₄", "eV": {"r²SCAN+rVV10": 1.07, "HSE06-D3(BJ)": 0.97, "rev-vdW-DF2": 1.0, "RPBE": 1.17, "ωB97M-V": 0.94, "r²SCAN+rVV10 in VASP": 1.06}, "agreement": "The 4 methods with dispersion agree on the sign, and span 0.13 eV, or 12% of r²SCAN+rVV10's value. RPBE, without dispersion, has the same sign as r²SCAN+rVV10."}], "states": {"about": "All of these are r²SCAN+rVV10's, unless a key names another method. An atom's number is its place in the cell, and a bonded neighbour is any atom within about 1.3 times the sum of the covalent radii. A slab's gap and edges are those of the whole thin slab at its k-points, surface states and underside included, so they aren't the material's own. Where a molecule has no bound empty level, its LUMO is a state of its box. The dipole is the whole cell's, and is positive where its positive end is on top. Numbers differ from state to state. Positions are those of the reacting atom, its ligands and their bonded neighbours, or of the atoms around a vacancy, with the vacuum along +z.", "each": [{"state": "the starting surface", "formula": "Sn₄₈O₉₆", "bonded_neighbours_Å": {"Sn116": "O104 1.98, O127 2.05, O128 2.05, O134 2.05, O133 2.05"}, "bonds_that_tie_it_to_the_surface_Å": {"Sn116": [1.98, 2.05, 2.05, 2.05, 2.05]}, "bader_charges_e": {"Sn116": 2.53}, "gap_eV": {"r²SCAN+rVV10": 1.44, "HSE06-D3(BJ)": 2.43}, "band_edges_from_the_vacuum_eV": {"r²SCAN+rVV10": {"highest_filled": -7.84, "lowest_empty": -6.4}, "HSE06-D3(BJ)": {"highest_filled": -8.65, "lowest_empty": -6.22}}, "dipole_e_Å": -0.02, "positions_Å": "O104 12.41 4.58 15.33; Sn116 12.40 4.58 17.31; O127 10.38 4.69 17.60; O128 13.00 6.52 17.60; O133 11.81 2.64 17.60; O134 14.43 4.48 17.60"}, {"state": "TaF₅", "formula": "TaF₅", "bonded_neighbours_Å": {"Ta1": "F2 1.84, F5 1.84, F3 1.84, F6 1.88, F4 1.88"}, "bader_charges_e": {"Ta1": 3.21, "F6": -0.66}}, {"state": "the surface with 1 Ta in place of its Sn atom, and 1 F adsorbed", "formula": "Sn₄₇TaO₉₆F", "other_starts_relaxed_by_dft_lie_higher_by_eV": [0.16], "bonded_neighbours_Å": {"Ta144": "F145 1.85, O126 1.98, O127 1.98, O104 2.14, O132 2.19, O133 2.19, O142 2.22"}, "bonds_that_tie_it_to_the_surface_Å": {"Ta144": [1.98, 1.98, 2.14, 2.19, 2.19, 2.22]}, "ligands'_bonds_to_metal_atoms_Å": ["F: F145–Ta144 1.85"], "bader_charges_e": {"Ta144": 3.08, "F145": -0.63}, "gap_eV": {"r²SCAN+rVV10": 1.43, "HSE06-D3(BJ)": 2.43}, "band_edges_from_the_vacuum_eV": {"r²SCAN+rVV10": {"highest_filled": -7.83, "lowest_empty": -6.4}, "HSE06-D3(BJ)": {"highest_filled": -8.65, "lowest_empty": -6.22}}, "dipole_e_Å": -0.06, "positions_Å": "O104 12.35 4.66 15.51; O126 10.26 4.57 17.34; O127 13.16 6.60 17.34; O132 11.83 2.73 17.56; O133 14.34 4.48 17.56; O142 11.01 6.57 18.47; Ta144 12.19 4.89 17.63; F145 12.44 4.53 19.43"}, {"state": "SnF₄", "formula": "SnF₄", "bonded_neighbours_Å": {"Sn1": "F5 1.88, F4 1.88, F2 1.88, F3 1.88"}, "bader_charges_e": {"Sn1": 2.72, "F2": -0.68, "F3": -0.68, "F4": -0.68, "F5": -0.68}, "homo_lumo_gap_eV": {"r²SCAN+rVV10": 6.39, "HSE06-D3(BJ)": 7.95}, "positions_Å": "Sn1 8.10 8.09 7.92; F2 9.22 9.13 6.82; F3 6.78 7.26 6.86; F4 7.26 9.20 9.19; F5 9.11 6.78 8.81"}]}, "run_times": ["r²SCAN+rVV10 relaxation in our DFT code, with the learned potential PET-MAD choosing the steps, 3 runs (144 to 145 atoms): 77 to 234 s each on 16 vCPUs (AMD EPYC, Intel Xeon).", "r²SCAN+rVV10 single point in our DFT code, with a search for lower electronic states, 3 runs (144 to 145 atoms): 75 to 233 s each on 16 vCPUs (AMD EPYC, Intel Xeon 6975P-C).", "search for low forms with the learned potential PET-MAD and D3(BJ), 4 runs (145 to 147 atoms): 2,025 to 3,445 s each on 16 vCPUs (AMD EPYC, Intel Xeon).", "search for low forms with the learned potential PET-MAD and D3(BJ) (144 atoms): 1,638 s on 32 vCPUs (Intel Xeon).", "rev-vdW-DF2 single point in our DFT code, with a search for lower electronic states, 2 runs (144 to 145 atoms): 55 to 114 s each on 16 vCPUs (AMD EPYC, Intel Xeon).", "RPBE single point in our DFT code, with a search for lower electronic states, 2 runs (144 to 145 atoms): 53 to 135 s each on 16 vCPUs (AMD EPYC, Intel Xeon).", "HSE06-D3(BJ) single point in our DFT code, with a search for lower electronic states (144 atoms): 14 s on one H200.", "ωB97M-V single point in our DFT code, with a search for lower electronic states (144 atoms): 31 s on one H200.", "search for a molecule's low forms with the learned potential OrbMol-v2, 2 runs (5 to 6 atoms): 13 s each on 8 vCPUs (AMD EPYC).", "r²SCAN+rVV10 relaxation of a molecule in our DFT code, with the learned potential OrbMol-v2 choosing the steps, 2 runs (5 to 6 atoms): 15 to 56 s each on 16 vCPUs (AMD EPYC, Intel Xeon).", "r²SCAN+rVV10 single point of a molecule in our DFT code, with a search for lower electronic states, 2 runs (5 to 6 atoms): 35 to 120 s each on 8 vCPUs (AMD EPYC, Intel Xeon).", "rev-vdW-DF2 single point of a molecule in our DFT code, with a search for lower electronic states, 2 runs (5 to 6 atoms): 20 to 22 s each on 8 vCPUs (AMD EPYC).", "RPBE single point of a molecule in our DFT code, with a search for lower electronic states, 2 runs (5 to 6 atoms): 10 to 13 s each on 8 vCPUs (AMD EPYC).", "HSE06-D3(BJ) single point of a molecule in our DFT code, with a search for lower electronic states (6 atoms): 132 s on 16 vCPUs (Intel Xeon).", "ωB97M-V single point of a molecule in our DFT code, with a search for lower electronic states (6 atoms): 57 s on 16 vCPUs (AMD EPYC).", "HSE06-D3(BJ) single point in our DFT code, with a search for lower electronic states (145 atoms): 18 s on one H100.", "ωB97M-V single point in our DFT code, with a search for lower electronic states (145 atoms): 42 s on one H100.", "HSE06-D3(BJ) single point of a molecule in our DFT code, with a search for lower electronic states (5 atoms): 10 s on one H200.", "ωB97M-V single point of a molecule in our DFT code, with a search for lower electronic states (5 atoms): 13 s on one H200."]}